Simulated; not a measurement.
{"formula": "MnNpBr5", "space_group": "C2/c", "property": "Bader charges", "method": {"name": "r²SCAN+U (U = 1.7 eV on Mn and 1 eV on Np), with Bader's analysis of the density", "program": "our DFT code", "known_error": "In our tests on over 100 crystals, our DFT code's and VASP's mean charges of an element differed by 0.01 e in the median, and by about 0.3 e at most, in perchlorates, where our DFT code's match a calculation with all the electrons."}, "notes": ["A Bader charge is not an oxidation state: in a salt it's usually smaller, and in an alloy it also counts how the atoms share the space.", "Our own script averages the atoms' charges, and gives any maximum of the density on a bond between two like atoms of a non-metal or metalloid to those atoms.", "The values leave out spin–orbit coupling.", "The remaining notes are on the crystal's structure and ground state.", "The ground state's moments on neptunium are the spins alone, without the orbital moments that spin–orbit coupling brings. The real moments on neptunium, and their order, may be quite different, or they may vanish.", "In our tests on five chlorides and bromides, the gap in r²SCAN with a U was up to 1.5 eV too narrow.", "With spin–orbit coupling a gap in r²SCAN+U is usually too narrow, so it needn't be nearer the real one than the gap without.", "r²SCAN+U can choose the wrong magnetic order, or give one to a crystal that really has none."], "structure": {"cell": {"a": 11.271, "b": 10.155, "c": 10.876, "beta": 119.18}, "sites": [["Mn", "4e", 0, 0.1465, 0.25], ["Np", "4c", 0.25, 0.25, 0], ["Br", "4e", 0, 0.6744, 0.25], ["Br", "8f", 0.1166, 0.3065, 0.1649], ["Br", "8f", 0.1662, 0.0249, 0.4683]], "relaxed_in": "r²SCAN+U (U = 1.7 eV on Mn and 1 eV on Np)", "starting_structure": "a calculated one from the Alexandria database"}, "values": {"mean_charges_e": {"Mn": 1.34, "Np": 2.02, "Br": -0.67}, "mean_basin_volumes_Å3": {"Mn": 15.4, "Np": 22.4, "Br": 42.8}}, "ground_state": {"method": "r²SCAN+U", "program": "our DFT code", "energy_above_hull_meV_per_atom": 96, "magnetic_order": "ferromagnetic"}, "notes_on_the_results": {"notes": ["The basins leave out 7% of the cell, where the density is under 0.001 electrons per bohr³."]}, "run_times": {"this_property": ["Our DFT code, r²SCAN+U single point with Bader charges (14 atoms, 72 k-points, spin-polarised): 44 s on 16 vCPUs (Intel Xeon)."]}}